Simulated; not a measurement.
{"material": "amorphous SiO₂/largely crystalline HfO₂ with an oxide layer of 50% Pr and 50% W", "family": "dipole layers between amorphous silica and largely crystalline hafnia", "design": {"dopant": "Pr", "codopant": "W", "share": 50}, "added_cations_1e14_per_cm2": {"Pr": 3.63, "W": 3.63}, "method": "Learned potentials made this structure. NEP89 quenched the two films, and PET-MAD relaxed them, and then, with every mass set to 25 u, melted the middle of the stack at 5000 K, held it at 3200 K for 4.5 ps, cooled it to 1400 K in 9 ps and then to 100 K, and relaxed it. r²SCAN in our DFT code at 500 eV (PAW, Γ point, dipole correction) then relaxed it for up to 12 steps, towards 0.12 eV/Å. Atoms tagged 0 stayed where the potentials put them, and those tagged 2 moved as one body. The undoped stacks' and crystalline oxides' values were calculated beforehand in our DFT code, with the same PAW files. A threshold shift is the vacuum step of a blank, which is the same stack with a layer of HfO₂, less this stack's. The learned potential is poor for open 4f shells, so it melted La in place of Pr, and only the DFT relaxation tells the two apart. There Pr is trivalent, with its 4f electrons held in the core, so their levels are left out of the gap.", "check_against_measurements": "This method missed its check: for six elements, differences between mean shifts were 0.32 V off, where 0.25 was allowed and predicting no change gives 0.44. That supports a large change's direction, and not its size. The other quantities are unchecked. No measured shift was compared for Pr. No measured shift was compared for W.", "limits": "There is no silicon channel, gate metal or fixed charge, and the layer was put at the interface by hand. The potentials have no explicit long-range electrostatics. PET-MAD's energies favour large dipoles more than r²SCAN's do, so it probably exaggerates differences between layers. The slab's free faces can set its gap. The melt's height is fixed by an assumed volume for each oxide, which the added thickness mostly repeats.", "note": "This is one small glass. Its step scatters from glass to glass by 0.6 to 1.2 V, depending on the layer, so only the mean of many is a prediction. A state's shares are as our DFT code divides it among the atoms, and another division would give other shares.", "caution": "Some of these results are doubtful; see the notes after them.", "zero_of_the_shifts": "The blank only adds HfO₂ to HfO₂, which should shift nothing, yet its vacuum step lies 0.26 ± 0.05 V from that of the stack with no layer, for an unknown cause. So the zero of these shifts is unsure by about that much, and those from the blank were mostly more negative than the measured ones.", "threshold_shift_of_all_cells_V": {"mean": -0.408, "standard_error": 0.081, "cells": 127, "mean_from_the_stack_with_no_layer": -0.145}, "r2SCAN": {"vacuum_step_hafnia_less_silica_eV": -1.77, "slab_gap_eV": 2.749, "highest_filled_state_shares": {"O": 0.96, "Si": 0.03, "Hf": 0.0, "W": 0.0, "Pr": 0.0}, "lowest_empty_state_shares": {"O": 0.37, "Si": 0.0, "Hf": 0.06, "W": 0.53, "Pr": 0.03}, "threshold_shift_V": 0.795, "largest_force_left_eV_per_angstrom": 0.114, "dopants": {"Pr": {"effective_coordination_number": 5.15, "oxygen_bond_angstrom": 2.421, "share_of_its_oxygens_on_Si": 0.25, "share_of_its_oxygens_on_Hf": 0.5}, "W": {"effective_coordination_number": 4.82, "oxygen_bond_angstrom": 1.854, "share_of_its_oxygens_on_Si": 0.1, "share_of_its_oxygens_on_Hf": 0.67}}, "Si_O_Si_bridges": 44, "oxygens_on_one_Si": 8, "O_O_bonds": 0}, "structure_from_the_learned_potentials": {"cell_angstrom": [10.5, 10.5, 30.0], "elements": "O O O O O O Si O Si Si Si O O O O O Si Si Si O O O O O O Si Si Si O O O Si O O O O Si O O O O Si O O O O Si Si O O Si Si O O Si O O O O O Si Si Si Si O O O Si O O O Si O O Hf O O Hf O Hf O O O Hf O Hf O O O O Hf O Hf Hf Hf Hf O O O O O O Hf O O O Hf O Hf O O O O Hf O O Hf Hf O O O Hf O O Hf O Hf O O O Hf Hf O O O Hf Hf O O O O Hf O O O O W O O O O O O W O O O Pr O O O Pr O O W W Pr O O Pr", "tags": "10111001101101000101001001100010000101111001000010001111001111100101010121112212222122111221211121121122211112112222121221122112211122122111222111111111111111111111111111", "positions_angstrom": [[7.858, 2.786, 9.525], [5.072, 6.774, 6.387], [4.982, 6.645, 9.907], [8.634, 3.64, 13.903], [0.475, 8.835, 12.428], [7.881, 7.636, 6.05], [1.552, 8.604, 6.393], [6.732, 8.038, 10.919], [4.002, 5.388, 9.793], [4.148, 9.952, 6.225], [8.319, 0.546, 11.634], [2.861, 5.786, 10.842], [2.979, 3.093, 6.295], [4.218, 1.958, 12.311], [3.766, 5.393, 8.117], [9.77, 1.144, 8.482], [4.413, 2.364, 6.526], [6.262, 8.986, 12.147], [8.202, 1.289, 8.886], [4.564, 4.038, 10.607], [1.189, 4.68, 7.876], [5.832, 3.13, 6.218], [2.174, 0.291, 12.048], [2.469, 7.542, 7.257], [9.342, 5.638, 5.329], [1.342, 5.44, 11.28], [3.773, 0.525, 11.718], [9.357, 4.074, 5.776], [6.7, 7.83, 8.242], [0.802, 9.751, 7.256], [0.687, 6.414, 10.096], [0.252, 5.694, 8.737], [4.373, 0.968, 5.678], [9.897, 6.681, 7.737], [2.63, 5.498, 5.794], [7.316, 5.625, 9.536], [3.447, 0.871, 8.679], [7.712, 1.927, 12.145], [0.776, 9.885, 9.882], [6.052, 3.82, 12.806], [8.321, 4.37, 11.512], [7.42, 2.819, 6.498], [1.883, 1.278, 8.496], [3.545, 4.263, 13.259], [0.444, 3.66, 5.688], [4.423, 2.023, 8.114], [1.805, 4.212, 6.42], [0.62, 0.262, 8.496], [7.576, 9.871, 12.45], [3.784, 10.035, 7.818], [9.432, 7.019, 6.197], [6.34, 7.835, 6.664], [4.877, 9.878, 12.114], [9.709, 4.597, 9.315], [6.506, 7.027, 9.646], [1.06, 3.853, 11.27], [8.34, 2.939, 5.09], [7.462, 1.465, 7.431], [5.964, 8.155, 13.546], [3.901, 0.552, 10.145], [4.574, 3.548, 12.193], [8.267, 4.329, 9.887], [3.098, 4.09, 14.837], [3.541, 6.37, 6.842], [8.438, 3.956, 7.174], [7.865, 0.246, 10.061], [2.795, 9.296, 5.52], [7.628, 3.47, 12.679], [5.598, 9.187, 6.1], [9.977, 0.68, 11.666], [0.24, 7.899, 5.653], [0.752, 10.09, 11.498], [7.814, 3.066, 22.892], [7.82, 10.448, 19.605], [5.117, 6.641, 20.255], [9.899, 9.103, 18.341], [7.813, 10.067, 22.893], [3.975, 1.312, 23.389], [9.454, 1.571, 16.545], [1.31, 6.561, 24.484], [7.857, 1.314, 24.849], [10.342, 6.563, 23.09], [10.341, 3.063, 23.092], [3.087, 3.904, 19.866], [2.604, 4.812, 24.86], [1.31, 3.061, 24.485], [1.16, 9.304, 20.514], [5.067, 10.028, 19.454], [7.831, 2.813, 19.758], [7.857, 4.814, 24.847], [6.564, 3.061, 24.479], [5.853, 1.369, 21.444], [9.227, 4.812, 23.377], [6.223, 3.258, 20.949], [9.864, 2.992, 20.467], [1.185, 8.886, 17.597], [0.164, 1.312, 24.905], [2.843, 5.48, 15.629], [9.538, 1.248, 21.36], [5.417, 1.311, 24.91], [9.252, 4.802, 21.25], [3.191, 8.117, 13.85], [1.31, 10.061, 24.485], [0.163, 4.813, 24.906], [2.563, 6.565, 22.903], [7.752, 10.32, 16.858], [3.499, 6.437, 17.382], [0.31, 6.594, 19.761], [8.132, 1.426, 18.143], [10.34, 10.061, 23.094], [10.028, 1.444, 18.98], [1.184, 6.735, 17.312], [5.088, 10.062, 23.097], [6.564, 6.56, 24.478], [2.604, 1.315, 24.861], [5.417, 8.31, 24.91], [9.848, 10.023, 20.248], [9.227, 1.312, 23.377], [6.593, 7.926, 20.763], [2.562, 3.066, 22.902], [7.814, 6.566, 22.892], [2.012, 7.576, 20.576], [4.918, 4.885, 17.655], [2.605, 8.314, 24.859], [3.976, 8.311, 23.387], [9.145, 8.392, 21.243], [8.291, 6.574, 20.805], [5.417, 4.811, 24.91], [7.856, 8.313, 24.847], [4.894, 2.923, 19.427], [6.364, 10.035, 20.901], [4.093, 9.805, 17.806], [0.163, 8.31, 24.907], [5.088, 3.062, 23.097], [1.321, 3.182, 20.234], [6.564, 10.06, 24.479], [9.228, 8.312, 23.377], [3.901, 7.967, 21.233], [4.378, 4.696, 21.27], [6.672, 5.332, 20.533], [5.088, 6.561, 23.095], [3.975, 4.811, 23.389], [2.562, 10.068, 22.903], [8.41, 6.6, 18.777], [4.39, 1.268, 17.313], [5.189, 6.732, 15.726], [9.259, 10.357, 15.584], [3.143, 8.301, 16.393], [9.3, 6.428, 16.499], [0.535, 9.783, 15.808], [2.891, 3.453, 17.923], [2.741, 8.226, 18.778], [6.679, 2.676, 17.3], [10.089, 6.007, 18.075], [3.054, 5.891, 19.447], [8.676, 8.688, 15.152], [5.166, 7.404, 18.334], [1.172, 2.137, 17.229], [5.284, 9.481, 15.997], [4.365, 3.308, 15.586], [2.184, 0.089, 17.859], [7.374, 7.922, 17.039], [1.768, 3.134, 14.953], [9.269, 0.717, 14.093], [4.648, 8.175, 14.863], [4.918, 3.046, 17.347], [0.164, 3.007, 13.118], [10.156, 4.24, 18.247], [0.909, 5.863, 12.791], [0.861, 7.544, 14.177]]}, "structure_after_r2SCAN": {"cell_angstrom": [10.5, 10.5, 30.0], "elements": "O O O O O O Si O Si Si Si O O O O O Si Si Si O O O O O O Si Si Si O O O Si O O O O Si O O O O Si O O O O Si Si O O Si Si O O Si O O O O O Si Si Si Si O O O Si O O O Si O O Hf O O Hf O Hf O O O Hf O Hf O O O O Hf O Hf Hf Hf Hf O O O O O O Hf O O O Hf O Hf O O O O Hf O O Hf Hf O O O Hf O O Hf O Hf O O O Hf Hf O O O Hf Hf O O O O Hf O O O O W O O O O O O W O O O Pr O O O Pr O O W W Pr O O Pr", "tags": "10111001101101000101001001100010000101111001000010001111001111100101010121112212222122111221211121121122211112112222121221122112211122122111222111111111111111111111111111", "positions_angstrom": [[7.854, 2.782, 9.528], [5.072, 6.774, 6.387], [5.007, 6.647, 9.925], [8.745, 3.667, 13.909], [0.566, 8.807, 12.385], [7.881, 7.636, 6.05], [1.552, 8.604, 6.393], [6.841, 8.07, 10.828], [4.038, 5.38, 9.784], [4.148, 9.952, 6.225], [8.43, 0.553, 11.622], [2.891, 5.743, 10.838], [2.979, 3.093, 6.295], [4.338, 1.934, 12.268], [3.766, 5.393, 8.117], [9.77, 1.144, 8.482], [4.413, 2.364, 6.526], [6.391, 8.998, 12.064], [8.202, 1.289, 8.886], [4.644, 4.03, 10.559], [1.189, 4.68, 7.876], [5.832, 3.13, 6.218], [2.266, 0.268, 12.042], [2.469, 7.542, 7.257], [9.342, 5.638, 5.329], [1.38, 5.341, 11.256], [3.862, 0.505, 11.696], [9.357, 4.074, 5.776], [6.7, 7.83, 8.242], [0.802, 9.751, 7.256], [0.704, 6.361, 10.118], [0.252, 5.694, 8.737], [4.373, 0.968, 5.678], [9.897, 6.681, 7.737], [2.63, 5.498, 5.794], [7.319, 5.601, 9.532], [3.447, 0.871, 8.679], [7.844, 1.917, 12.186], [0.839, 9.864, 9.86], [6.165, 3.806, 12.756], [8.408, 4.366, 11.5], [7.42, 2.819, 6.498], [1.883, 1.278, 8.496], [3.667, 4.242, 13.186], [0.444, 3.66, 5.688], [4.423, 2.023, 8.114], [1.805, 4.212, 6.42], [0.62, 0.262, 8.496], [7.702, 9.864, 12.437], [3.784, 10.035, 7.818], [9.432, 7.019, 6.197], [6.34, 7.835, 6.664], [4.99, 9.872, 12.096], [9.714, 4.584, 9.285], [6.531, 7.012, 9.629], [1.129, 3.754, 11.181], [8.34, 2.939, 5.09], [7.462, 1.465, 7.431], [6.13, 8.047, 13.372], [3.947, 0.523, 10.123], [4.698, 3.522, 12.13], [8.286, 4.318, 9.882], [3.369, 4.028, 14.782], [3.541, 6.37, 6.842], [8.438, 3.956, 7.174], [7.892, 0.257, 10.074], [2.795, 9.296, 5.52], [7.748, 3.469, 12.684], [5.598, 9.187, 6.1], [10.078, 0.677, 11.61], [0.24, 7.899, 5.653], [0.841, 10.075, 11.475], [8.402, 2.968, 22.73], [8.268, 10.414, 19.559], [5.628, 6.549, 20.106], [10.317, 9.151, 18.201], [8.401, 9.969, 22.73], [4.563, 1.214, 23.227], [9.849, 1.446, 16.442], [1.897, 6.463, 24.322], [8.445, 1.216, 24.687], [10.929, 6.465, 22.928], [10.928, 2.965, 22.93], [3.557, 3.824, 19.714], [3.192, 4.714, 24.698], [1.898, 2.963, 24.322], [1.662, 9.282, 20.212], [5.577, 9.924, 19.179], [8.294, 2.726, 19.648], [8.445, 4.716, 24.685], [7.152, 2.963, 24.317], [6.138, 1.271, 21.248], [9.815, 4.714, 23.214], [6.663, 3.162, 20.777], [10.317, 2.903, 20.326], [1.626, 8.915, 17.525], [0.751, 1.214, 24.743], [3.195, 5.397, 15.619], [10.115, 1.163, 21.219], [6.005, 1.213, 24.748], [9.8, 4.756, 21.079], [3.311, 7.959, 13.829], [1.898, 9.963, 24.323], [0.751, 4.715, 24.744], [3.151, 6.467, 22.741], [8.146, 10.165, 16.76], [3.954, 6.42, 17.243], [0.849, 6.57, 19.476], [8.528, 1.325, 18.001], [10.928, 9.963, 22.931], [10.425, 1.429, 18.832], [1.557, 6.833, 17.034], [5.676, 9.964, 22.935], [7.152, 6.462, 24.316], [3.192, 1.217, 24.699], [6.004, 8.212, 24.748], [10.291, 9.938, 20.108], [9.815, 1.214, 23.215], [7.095, 7.843, 20.645], [3.15, 2.968, 22.739], [8.402, 6.467, 22.73], [2.528, 7.557, 20.376], [5.388, 4.85, 17.409], [3.193, 8.216, 24.696], [4.564, 8.213, 23.225], [9.722, 8.257, 21.083], [8.778, 6.487, 20.63], [6.005, 4.713, 24.748], [8.444, 8.215, 24.684], [5.4, 2.908, 19.225], [6.739, 9.932, 20.715], [4.545, 9.85, 17.543], [0.75, 8.212, 24.744], [5.676, 2.963, 22.935], [1.774, 3.086, 19.972], [7.152, 9.962, 24.317], [9.816, 8.213, 23.214], [4.426, 7.92, 21.065], [4.885, 4.594, 21.116], [7.176, 5.236, 20.361], [5.676, 6.463, 22.933], [4.563, 4.713, 23.226], [3.15, 9.97, 22.74], [8.88, 6.598, 18.574], [4.886, 1.25, 17.13], [5.51, 6.698, 15.574], [9.633, 10.259, 15.473], [3.573, 8.318, 16.3], [9.71, 6.381, 16.232], [0.89, 9.63, 15.679], [3.408, 3.381, 17.792], [3.239, 8.151, 18.604], [7.16, 2.64, 17.119], [10.537, 6.02, 17.827], [3.561, 5.819, 19.298], [9.04, 8.613, 14.929], [5.7, 7.265, 18.2], [1.544, 2.18, 17.209], [5.658, 9.438, 15.744], [4.701, 3.236, 15.408], [2.629, 0.115, 17.651], [7.685, 7.738, 16.747], [2.009, 3.112, 14.952], [9.614, 0.687, 14.025], [4.844, 8.11, 14.71], [5.393, 3.037, 17.136], [0.322, 3.061, 13.153], [10.665, 4.25, 17.956], [0.927, 5.668, 12.795], [0.866, 7.47, 14.128]]}, "notes_on_the_results": {"known_limit": "Where our DFT code holds a lanthanide's 4f shell in the core, it uses pslibrary's PAW files with an added f projector. That projector was set by agreement with VASP, so a repeat in VASP isn't wholly independent. "}, "run_times": ["melt and quench of 2 cells with the learned potential PET-MAD, 64 runs (170 atoms): 2,576 to 5,684 s each on 4 vCPUs (AMD EPYC, Intel Xeon).", "r²SCAN relaxation in our DFT code, 128 runs (170 atoms): 158 to 1,750 s each on 16 vCPUs (AMD EPYC, Intel Xeon).", "HSE06 single point in our DFT code, 4 runs (170 atoms): 580 to 999 s each on 16 vCPUs (AMD EPYC, Intel Xeon)."]}